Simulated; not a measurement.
{"formula": "La2Ir7Al12", "space_group": "P-6", "property": "relaxed structure and formation energy", "method": {"name": "r²SCAN", "program": "our DFT code", "known_error": "On alloys and other crystals with few anions or none in our tests, it missed measured formation enthalpies by 0.05 eV per atom and volumes by 1.5% on average. Its competing phases and elements may have used any of our builds. Put on one zero, their energies agreed within 0.13 meV per atom in nine of ten, but about one magnetic run in fifty ended in another state."}, "notes": ["A learned potential took the relaxation's first steps, and DFT finished it. No distortion of lower symmetry was looked for, except any that an order of spins or orbitals brings, so the crystal may be unstable against one.", "The values with spin–orbit coupling rest on a further run, with no atom moved. All the others leave it out. In our tests on six compounds, our DFT code and VASP differed by 0.01 eV per atom on average in the coupling's effect on the formation energy.", "The hull is built from a list of measured and predicted phases of these elements, in the same method. Most of those were relaxed by a learned potential and then loosely by DFT, which in a few left the potential's cell as it was.", "In our tests the cohesive energies of 22 transition metals missed by 0.4 eV per atom on average, and a compound carries its elements' errors in proportion.", "The states at the Fermi level are averaged over about 0.1 eV.", "A label such as La1 counts that element's sites, in the structure's order.", "The formation energy is relative to double hcp La, fcc Ir and fcc Al.", "Our list of phases has no other structure of this formula, so none was compared."], "structure": {"cell": {"a": 9.881, "c": 4.101}, "sites": [["La", "1a", 0, 0, 0], ["La", "1d", "1/3", "2/3", 0.5], ["Ir", "1e", "2/3", "1/3", 0], ["Ir", "3j", 0.016, 0.4718, 0], ["Ir", "3k", 0.0031, 0.7362, 0.5], ["Al", "3j", 0.1685, 0.7764, 0], ["Al", "3j", 0.3816, 0.2117, 0], ["Al", "3k", 0.0093, 0.279, 0.5], ["Al", "3k", 0.5549, 0.4114, 0.5]], "relaxed_in": "r²SCAN", "before_relaxation": {"source": "a calculated one from the Alexandria database", "space_group": "P-6", "cell": {"a": 9.93, "c": 4.128}, "sites": [["La", "1a", 0, 0, 0], ["La", "1d", "1/3", "2/3", 0.5], ["Ir", "1e", "2/3", "1/3", 0], ["Ir", "3j", 0.0168, 0.4709, 0], ["Ir", "3k", 0.002, 0.7379, 0.5], ["Al", "3j", 0.168, 0.775, 0], ["Al", "3j", 0.3804, 0.2096, 0], ["Al", "3k", 0.0099, 0.279, 0.5], ["Al", "3k", 0.5543, 0.4108, 0.5]]}}, "values": {"formation_energy_eV_per_atom": -0.931, "energy_above_hull_meV_per_atom": 17, "cohesive_energy_eV_per_atom": 5.73, "band_gap_eV": 0.0, "states_at_fermi_level_per_eV_per_atom": 0.2, "unenhanced_sommerfeld_coefficient_mJ_per_K2_per_mol_of_atoms": 0.47, "density_g_per_cm3": 9.32, "volume_Å3_per_atom": 16.51, "magnetic_order": "none", "formation_energy_with_spin_orbit_eV_per_atom": -0.92, "band_gap_with_spin_orbit_eV": 0.0, "states_at_fermi_level_with_spin_orbit_per_eV_per_atom": 0.19, "dimensions_of_bonding": 3, "is_polar": false, "nearest_neighbours_Å": {"Ir–Al": 2.45, "La–Al": 3.13}, "neighbours": {"La1": "12 Al (3 at 3.27, 3 at 3.37 and 6 at 3.40 Å), 6 Ir at 3.33 Å and 2 La at 4.10 Å", "La2": "9 Al (6 at 3.13 and 3 at 3.56 Å) and 6 Ir at 3.42 Å", "Ir1": "9 Al (3 at 2.45 and 6 at 2.62 Å) and 3 Ir at 3.01 Å [distorted anticuboctahedron]", "Ir2": "8 Al at 2.52 to 2.85 Å, 1 Ir at 3.01 Å and 2 La at 3.42 Å [2 more Ir at 3.37 Å]", "Ir3": "7 Al at 2.49 to 2.76 Å and 2 La at 3.33 Å", "Al1": "4 Ir (2 at 2.53, 1 at 2.54 and 1 at 2.61 Å), 3 Al (2 at 2.75 and 1 at 2.90 Å) and 3 La (2 at 3.13 and 1 at 3.37 Å)", "Al2": "5 Ir at 2.45 to 2.85 Å, 7 Al at 2.77 to 3.20 Å and 1 La at 3.27 Å", "Al3": "4 Ir (1 at 2.58, 1 at 2.76 and 2 at 2.78 Å), 5 Al (1 at 2.73, 2 at 2.75 and 2 at 2.79 Å) and 3 La (2 at 3.40 and 1 at 3.56 Å)", "Al4": "5 Ir (1 at 2.49, 2 at 2.52 and 2 at 2.62 Å) and 5 Al (1 at 2.73, 2 at 2.77 and 2 at 2.83 Å)"}, "lowest_mixture_of_other_formulas": [{"formula": "La2Ir3Al9", "space_group": "Cmcm", "share_of_atoms": 0.556, "formation_energy_eV_per_atom": -0.887, "structure_is_from": "the Materials Project"}, {"formula": "IrAl", "space_group": "Pm-3m", "share_of_atoms": 0.365, "formation_energy_eV_per_atom": -1.037, "structure_is_from": "the Materials Project"}, {"formula": "LaIr2Al2", "space_group": "P4/nmm", "share_of_atoms": 0.079, "formation_energy_eV_per_atom": -0.966, "structure_is_from": "OQMD"}], "energy_above_that_mixture_meV_per_atom": 17}, "notes_on_the_results": {"notes": ["The relaxed crystal is itself among the listed phases, one from Alexandria.", "No lower state came from starting with parallel spins."]}, "run_times": {"relaxation_and_ground_state": ["The learned potential PET-MAD, first guess at the structure, which DFT may not use (21 atoms): 10 s on 4 vCPUs (Intel Xeon).", "Our DFT code, r²SCAN single point, 2 runs (21 atoms): 19 s (144 k-points, light settings) and 26 s (54 k-points, spin-polarised) on 4 vCPUs (AMD EPYC).", "Our DFT code, r²SCAN single point, 3 runs (21 atoms): from 13 s (144 k-points, spin-polarised, light settings) to 14 s (300 k-points) on 16 vCPUs (AMD EPYC), summing to 40 s.", "Our DFT code, r²SCAN relaxation (21 atoms, 144 k-points, 6 steps): 21 s on 16 vCPUs (AMD EPYC).", "Our DFT code, r²SCAN single point with band energies (21 atoms, 160 k-points, bands at 109 k-points): 28 s on 16 vCPUs (AMD EPYC).", "Our DFT code, r²SCAN single point with density of states (21 atoms, 63 k-points, 504-point k-mesh for the density of states): 16 s on 16 vCPUs (AMD EPYC).", "Our DFT code, r²SCAN+SOC single point with density of states (21 atoms, 63 k-points, 504-point k-mesh for the density of states): 58 s on 16 vCPUs (AMD EPYC).", "Together these used 47 vCPU-minutes."]}}